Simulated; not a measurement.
{"material": "amorphous Al₅₉Na₃₀Ti₁₁ oxide", "family": "silicate glasses and oxynitrides", "design": {"base": "Al", "second": "Ti", "second_percent": 11, "third": "Na", "third_percent": 30, "fourth": null, "fourth_percent": 0, "nitrogen": 0}, "nominal_atomic_percent": {"Al": 26.16, "Na": 13.3, "O": 55.65, "Ti": 4.88}, "method": "The learned potential PET-MAD-S 1.6 cooled 6 melts of about 101 atoms (starting temperature 3300 to 3700 K) at 73 to 81 K/ps, with its pressure corrected to DFT's, to 45% of their starting temperature, and then to 300 K in a few ps. r²SCAN+rVV10 then relaxed each glass's atoms and volume at 0 K. Springs kept the hot anions from pairing. So fast a quench leaves more disorder than a real glass has, and the composition may really crystallise or unmix. VASP then calculated the cells in r²SCAN+rVV10 at one k-point, without spin. A cell counts as relaxed if no force is over 0.15 eV/Å. A learned potential proposes how the ions follow a strain or a field, and directions in which it slides are pinned. That can leave one cell's modulus a fifth too high. The moduli are Voigt's averages, an upper bound. Neighbours are counted within 1.32 times the cation's usual distance to its three nearest anions, and their means are over the cations. The mean bond length averages each kind of bond's median. The formation energy is from the elements' crystals and molecules, whose runs had their own cutoff and k-meshes, with no correction. The electrons' responses are plain r²SCAN's. The spectrum is of independent electrons on a finer mesh, with the empty bands raised by HSE06's shift. Tauc's line is fitted where α is 30,000 to 200,000 per cm, and no gap is given where it ends well below the cells' lowest transitions. The index is at 633 nm, from ε∞ in a finite field, with that spectrum's dispersion.", "check_against_measurements": {"summary": "Against measurements on dense films and bulk glasses of oxides and oxynitrides, this method's mean error, and its root-mean-square error in a change, were: density 1% low and 5% (45 cases); Young's modulus 18% low and 21% (29 cases); index 1% high and 3% (34 cases); dielectric constant κ 3% low and 37% (76 cases); Tauc gap 13% low and 23% (31 cases, and 1 with no value). Over amorphous materials of all sorts, they were 1% high and 2% for 50 bond lengths, and 1% high and 13% for 53 coordination numbers. No formation energy or thermal conductivity was compared.", "properties": {"density": {"bar": "met", "least_change_taken_as_resolved": "12%"}, "Young's modulus": {"bar": "missed, with an error in a change of 21% (23% among films), against a bar of 11% and 64% for predicting no change", "least_change_taken_as_resolved": "26%"}, "refractive index": {"bar": "missed, with an error in a change of 4.1% among films, against a bar of 3.5% and 19% for predicting no change", "least_change_taken_as_resolved": "7%"}, "dielectric constant κ": {"bar": "missed, with an error in a change of 37% (45% among films), against a bar of 15% and 90% for predicting no change", "least_change_taken_as_resolved": "57%"}, "Tauc gap": {"bar": "missed, with an error in a change of 23%, against a bar of 9% and 39% for predicting no change", "least_change_taken_as_resolved": "26%"}, "mean bond length": {"bar": "missed, with an error in a change of 2.7% among films, against a bar of 2% and 22% for predicting no change", "least_change_taken_as_resolved": "4%"}, "mean coordination number": {"bar": "missed, with an error in a change of 13% (15% among films), against a bar of 10% and 69% for predicting no change", "least_change_taken_as_resolved": "17%"}}}, "density_g_per_cm3": {"mean": 2.821, "standard_error": 0.031, "cells": 6}, "youngs_modulus_gpa": {"mean": 91.498, "standard_error": 1.418, "cells": 6}, "refractive_index": {"mean": 1.661, "standard_error": 0.013, "cells": 4}, "static_dielectric_constant": {"mean": 7.991, "standard_error": 0.25, "cells": 4}, "tauc_gap_ev": {"mean": 4.63, "standard_error": 0.088, "cells": 4}, "mean_coordination": {"mean": 4.698, "standard_error": 0.059, "cells": 6}, "mean_bond_length_angstrom": {"mean": 2.023, "standard_error": 0.007, "cells": 6}, "formation_energy_ev_per_atom": {"mean": -2.998, "standard_error": 0.006, "cells": 6}, "reuss_lower_bound_on_youngs_modulus_gpa": 86.857, "neighbours": {"Al": {"O": {"number": 4.196, "median_distance_angstrom": 1.771}}, "Na": {"O": {"number": 5.662, "median_distance_angstrom": 2.445}}, "O": {"Al": {"number": 1.967, "median_distance_angstrom": 1.771}, "Na": {"number": 1.344, "median_distance_angstrom": 2.445}, "Ti": {"number": 0.424, "median_distance_angstrom": 1.859}}, "Ti": {"O": {"number": 4.767, "median_distance_angstrom": 1.859}}}, "spectrum": {"note": "Near and below the gap it includes the defect states that so fast a quench leaves.", "photon_energy_ev": [3.6, 4.1, 4.6, 5.1, 5.6, 6.1, 6.6, 7.1, 7.6], "epsilon_2": [0.0, 0.001, 0.008, 0.081, 0.415, 0.763, 1.16, 1.394, 1.609]}, "notes_on_the_results": {"remarks": ["HSE06's highest filled and lowest empty levels at Γ, which may be a defect's, lie 4.79, 4.05, 4.12, 4.74 eV apart in the cells. It puts the six levels on each side of the gap 1.31 eV further apart, on average, than r²SCAN does.", "Tauc's line is fitted to the cells' mean r²SCAN spectrum of independent electrons, raised by that much, where α is 30,000 to 200,000 cm⁻¹. α first reaches 10,000 cm⁻¹ at 5.10 eV and 100,000 cm⁻¹ at 5.95 eV.", "The cells' own indices are 1.674, 1.680, 1.624, 1.667, and those cells' mean density is 2.810 g/cm³."]}, "run_times": ["melt and quench on the learned potential PET-MAD-S 1.6 (with VASP's single points, to correct its pressure), 6 runs (97 to 102 atoms): 6,269 to 6,856 s each on 4 vCPUs (AMD EPYC).", "r²SCAN+rVV10 relaxation in VASP, 6 runs (97 to 102 atoms): 570 to 1,937 s each on 16 vCPUs (AMD EPYC, Intel Xeon).", "r²SCAN response to a field in VASP, 4 runs (97 to 102 atoms): 1,201 to 2,758 s each on 16 vCPUs (AMD EPYC).", "r²SCAN+rVV10 force constants in VASP, 4 runs (97 to 102 atoms): 1,232 to 1,383 s each on 16 vCPUs (AMD EPYC).", "r²SCAN+rVV10 elastic constants in VASP, 6 runs (97 to 102 atoms): 1,470 to 2,737 s each on 16 vCPUs (AMD EPYC, Intel Xeon).", "HSE06 levels in VASP, 4 runs (97 to 102 atoms): 105 to 166 s each on 16 vCPUs (AMD EPYC, Intel Xeon).", "r²SCAN optical spectrum in VASP, 4 runs (97 to 102 atoms): 486 to 642 s each on 16 vCPUs (AMD EPYC, Intel Xeon)."]}